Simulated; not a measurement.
{"formula": "Rb2MgZnF6", "space_group": "P4/mmm", "property": "refractive index and optical absorption", "method": {"name": "r²SCAN by independent particles, moved to HSE06's gap, without excitons, local fields, phonons or spin–orbit coupling", "program": "dft", "known_error": "In our tests on 54 crystals with direct gaps over 1.2 eV, it missed the refractive index measured below the gap by 3% on average, while Abbe numbers were about a quarter too high, and absorption near the edge was often only half the measured."}, "notes": ["The onsets rest on HSE06's gap, which is too narrow in such halides, and leave out excitons, which lower a real edge and so take back part of that error. In our tests on five, that gap lay from 1.5 eV under the measured edge of absorption to 0.3 above it.", "The remaining notes are on the crystal's structure and ground state.", "The gap of a halide in r²SCAN is typically 25 to 35% too narrow, by our tests."], "structure": {"cell": {"a": 5.776, "c": 4.083}, "sites": [["Rb", "2e", 0, 0.5, 0.5], ["Mg", "1a", 0, 0, 0], ["Zn", "1c", 0.5, 0.5, 0], ["F", "1b", 0, 0, 0.5], ["F", "1d", 0.5, 0.5, 0.5], ["F", "4j", 0.2472, 0.2472, 0]], "relaxed_in": "r²SCAN", "starting_structure": "a calculated one, made by putting other elements into a structure from the Materials Project or the Crystallography Open Database and relaxing it with the learned potential PET-OMat"}, "values": {"refractive_index_at_long_wavelengths": 1.48, "electronic_permittivity": 2.18, "refractive_index_at_589_nm": 1.48, "refractive_index_at_589_nm_by_polarisation": {"across c": 1.48, "along c": 1.49}, "birefringence_at_long_wavelengths": 0.004, "birefringence_at_589_nm": 0.004, "abbe_number": 110, "onset_of_direct_absorption_at_1_per_μm_eV": 8.78, "onset_above_band_gap_eV": 1.11, "onset_of_direct_absorption_at_10_per_μm_eV": 9.17, "direct_absorption_at_589_nm_per_μm": 0, "efficiency_of_an_ideal_solar_cell_0.5_μm_thick_by_direct_absorption_percent": 0.0}, "ground_state": {"method": "r²SCAN", "program": "dft", "energy_above_hull_meV_per_atom": 1, "magnetic_order": "none"}, "notes_on_the_results": {"notes": ["Every transition is moved up by 1.67 eV, which makes the least direct gap 8.16 eV, as in HSE06. The band gap in HSE06 is 7.67 eV, and without phonons nothing is absorbed between the two.", "The transition across r²SCAN's least direct gap, at Γ, is forbidden or nearly so: its Kane energy 2|p|²/m is under 0.01 eV. The first transition at that point whose mean Kane energy is 1 eV or more lies 0.63 eV higher.", "Direct absorption that is under 1 per μm, but can still matter in a thick piece, begins at the least direct gap of 8.16 eV.", "The polarisations' onsets lie close together: their spread, from where one reaches 1 per μm to where all do, is 0.01 eV.", "Up to 15 eV, the mean ε₂, smoothed by 0.1 eV, has peaks of 0.99 at 10.0 eV and 2.0 at 13.7 eV."]}, "run_times": {"this_property": ["HSE06 single point with band energies (10 atoms, 54 k-points, bands at 3 k-points): 11 s on 16 vCPUs (AMD EPYC).", "r²SCAN single point with independent-particle optics (10 atoms, 175 k-points, 74 bands, k·p interpolation between the k-points): 37 s on 4 vCPUs (AMD EPYC).", "r²SCAN single point with independent-particle optics (10 atoms, 175 k-points, 1 k-point for the optics, 21 empty bands): 11 s on 4 vCPUs (AMD EPYC).", "Together these used 6.1 vCPU-minutes."]}}